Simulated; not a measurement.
{"formula": "CdS2", "space_group": "Pa-3", "property": "point defect", "of": {"defect": "F on S's site"}, "method": {"name": "r²SCAN supercell at one k-point, searched from several starting structures in PBEsol, corrected for its size, and set against HSE06's band edges", "program": "VASP 6.6.1, with our DFT code for the band edges and the permittivity, and pydefect 0.10.1 for the correction"}, "notes": ["Charges from +1 to −1 were calculated, in a supercell of 48 atoms whose images lie 11.0 Å apart. There, at one mean-value k-point, away from Γ, VASP relaxed nine defect structures with PBEsol, and then, with r²SCAN, the best at each charge that the defect held. A relaxation stops, often at its first step in the second functional, once it is predicted to gain under 4 meV more in the first or 8 meV in the second, and that gain is counted. One that runs out of steps may have up to 50 meV left. The size correction (after Kumagai and Oba) uses a static permittivity of 13.0.", "Only the nearest neighbours are listed, so longer bonds may be left out.", "The remaining notes are on the crystal's structure and ground state.", "The gap in r²SCAN is typically 20 to 30% too narrow, by our tests."], "caution": "Some of these results are doubtful; see the notes after them.", "structure": {"cell": {"a": 6.346}, "sites": [["Cd", "4a", 0, 0, 0], ["S", "8c", 0.4054, 0.4054, 0.4054]], "relaxed_in": "r²SCAN", "starting_structure": "a calculated one from the Materials Project"}, "values": {"host_band_gap_eV": 2.2, "stable_charges": null, "transition_levels": [{"charges": "0/-1", "above_valence_band_eV": null, "below_conduction_band_eV": null}], "formation_energy_with_fermi_level_at_valence_band_top_eV": {"0": null, "-1": 1.44}, "formation_energy_with_fermi_level_in_mid_gap_eV": 0.34, "growth_for_these_energies": {"favours_the_defect": "most", "chemical_potentials_from_elements_at_0_K_eV": {"F": -2.93, "S": 0.0}, "in_equilibrium_with": ["the phases into which the crystal would decompose, in its place", "elemental S", "solid CdS from the Materials Project", "solid CdF₂ from the Materials Project"]}}, "ground_state": {"method": "r²SCAN", "program": "our DFT code", "energy_above_hull_meV_per_atom": 51, "magnetic_order": "none"}, "notes_on_the_results": {"notes": ["Aligned by the mean electrostatic potential, HSE06's valence-band top lies 0.39 eV below r²SCAN's, and its conduction-band bottom 0.21 eV above r²SCAN's, whose gap is 1.60 eV with the supercell's settings. Unless it is said below, a deep level stays put while those edges move, so its depth changes by that edge's shift.", "At a charge of −1, it has 3 Cd at 2.38 Å, where S had 1 S at 2.08 Å (of which 1 S is now 2.94 Å away), and lies 0.9 Å off the site.", "These energies put the crystal 51 meV per atom above its competing phases of other formulas, so it is taken as level with them, which narrows the chemical potentials' range or fixes them.", "By a count of its electrons it could be a donor, but no run at a positive charge gave a state that is counted. r²SCAN's valence band lies above HSE06's, and may cover a donor level. So any level near that band may be wrong, and a positive charge may be stable. The hole at a charge of 0 may then be deep, so that charge's energy and levels aren't settled.", "These numbers aren't settled, and are only for information. The charges that came out stable are 0 and −1. With the Fermi level at the valence-band top, the formation energy came out at 1.38 eV at a charge of 0. Counted from the valence-band top, the runs put the level (0/−1) at 0.06 eV.", "F₂ is taken as no richer than at 1000 K and 1 bar, and all else is at 0 K. With the Fermi level less than 0.76 eV below the conduction-band bottom its energy is below zero, so it would form until it had pushed the Fermi level back. No growth is in equilibrium with so unstable a crystal. Its own atoms' chemical potentials are on average 0.05 eV higher than those that are used, and one element's may be many times that, which would shift the formation energies, but not the levels."], "on_the_method": {"known_error": "Twenty donors' levels were 0.15 eV from measured ones on average, but the seven deeper than 0.1 eV were 0.4 off and the worst 1.4; formation energies were 0.5 eV off for Schottky and Frenkel pairs, nearly all in halides, and a like calculation of neutral oxygen vacancies was 0.8 eV off."}}, "run_times": {"this_property": ["Our DFT code, r²SCAN single point (12 atoms, 54 k-points): 6 s on 4 vCPUs (Intel Xeon).", "Our DFT code, HSE06 single point with band energies (12 atoms, 54 k-points, bands at 2 k-points): 40 s on 16 vCPUs (AMD EPYC).", "Our DFT code, r²SCAN single point with band energies (12 atoms, 5×5×5 k-mesh, bands at 4 k-points): 6 s on 4 vCPUs (AMD EPYC).", "Our DFT code, r²SCAN DFPT Γ-point phonons, permittivity and Born charges with their ground state (12 atoms, 54 k-points, further k-points of its own for the field's response): 17 s on 16 vCPUs (AMD EPYC).", "pydefect, finite-size charge corrections, 8 runs: 2 to 3 s each on 4 vCPUs (AMD EPYC), summing to 23 s.", "Its runs, timed or not, include those on the perfect crystal, and any on an element, but not those behind its hull of competing phases."]}}